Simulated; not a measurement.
{"formula": "Pu3Br7F", "space_group": "Cm", "property": "magnetic ground state among collinear orders", "method": {"name": "r²SCAN+rVV10", "program": "dft", "known_error": "On compounds of Ce, Yb and the actinides in our tests, it told rightly whether a magnet has a net moment or is an antiferromagnet in 29 of 41, and gave moments to 30 of 43 that have no magnetic order."}, "notes": ["The moments are spins alone, and a site's is that within a sphere whose radius is about 0.4 of its atom's shortest bond.", "A label such as Pu1 counts that element's sites, in the structure's order.", "A partly filled 5f shell has several states in r²SCAN, and a calculation can end in one that is up to 0.1 eV per atom above the lowest, with another gap and another ranking of the magnetic orders. In our tests, r²SCAN's volumes for metals with moments on plutonium ran from 6% too small to 10% too large.", "The moments on plutonium are the spins alone, without the orbital moment, which opposes the spin and is usually as large or larger. The real moments on plutonium, and their order, may be quite different, and in many such metals they vanish. With five 5f electrons plutonium's real moment is about 1 μB at most, and with six it is zero, so a larger spin here doesn't mean a larger real moment.", "Without a U, r²SCAN+rVV10 can turn an insulating oxide or halide with moments into a metal.", "r²SCAN+rVV10 can give a metal moments that are too large, or that the real one lacks, and can choose the wrong order."], "caution": "Some of these results are doubtful; see the notes after them.", "values": {"magnetic_order": "antiferromagnetic", "kind_of_order_is_decided_in_this_method": false, "net_moment_μB_per_formula_unit": 0.0, "site_moments_μB": {"Pu1": [4.73, -4.73], "Pu2": [4.75, -4.75], "Br1": [0.04, -0.04], "Br2": [0.03, -0.03], "Br3": [0.04, -0.04], "Br4": [0.03, -0.03], "Br5": [0.03, -0.03]}, "list_of_orders": [{"order": "parallel spins", "energy_meV_per_magnetic_atom": 0}, {"order": "the ground state's order (spins opposed in none of the Pu1–Pu2 pairs at 4.00 Å, none at 4.32 Å and all of the Pu2–Pu2 pairs at 6.22 Å)", "energy_meV_per_magnetic_atom": 1.4}, {"order": "spins opposed in 1/4 of the Pu1–Pu2 pairs at 4.00 Å, 1/4 at 4.32 Å and none of the Pu2–Pu2 pairs at 6.22 Å", "energy_meV_per_magnetic_atom": 6.1}, {"order": "spins opposed in all of the Pu1–Pu2 pairs at 4.00 Å, none at 4.32 Å and all of the Pu2–Pu2 pairs at 6.22 Å", "energy_meV_per_magnetic_atom": 9.0}]}, "structure": {"cell": {"a": 12.538, "b": 8.308, "c": 9.51, "beta": 130.42}, "sites": [["Pu", "2a", 0, 0, 0], ["Pu", "4b", 0.246, 0.2411, 0.4804], ["Br", "2a", 0.2072, 0, 0.6606], ["Br", "2a", 0.7017, 0, 0.6556], ["Br", "2a", 0.7853, 0, 0.3156], ["Br", "4b", 0.0375, 0.2424, 0.8164], ["Br", "4b", 0.4494, 0.2495, 0.1623], ["F", "2a", 0.22, 0, 0.3156]], "relaxed_in": "r²SCAN+rVV10", "starting_structure": "a calculated one from the Alexandria database"}, "ground_state": {"method": "r²SCAN+rVV10", "program": "dft", "energy_above_hull_meV_per_atom": 116}, "notes_on_the_results": {"notes": ["By their coarse meshes of k-points, the list's energies can be several meV off.", "The magnetic order is undecided, since the lowest states are too close to rank with confidence. One of them has a net moment of 16.0 μB per formula unit, and the values are for another. Spins are parallel out to 4.33 Å, and opposed in all of the Pu2–Pu2 pairs at 6.27 Å and in none of the Pu1–Pu2 pairs at 7.21 Å.", "This is the lowest state found from 19 collinear starts. The list's distances and energies, per Pu, are from rougher runs with fewer k-points, on the structure to which parallel spins first relaxed. With the two compared states relaxed and with the full k-points, this state lies 0.6 meV per Pu below parallel spins. The list leaves out further states, from +6.3 up.", "The ground state's Fermi level lies less than 0.1 eV above a gap of about 0.4 eV, with 2 electrons between them for every 22 atoms. Spin–orbit coupling, which is left out, splits the 5f bands of plutonium, and DFT can miss strong correlation in them, so the real states at the Fermi level may be quite different.", "Its bands and formation energy have no values with spin–orbit coupling, since the further runs for that didn't find the crystal's magnetic state again.", "The sizes of their spin moments in μB with the coupling, and in brackets without it, are: Pu 4.58 (4.74), net 0.00 (5.33) per formula unit."]}}